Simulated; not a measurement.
{"formula": "CdF2", "space_group": "Fm-3m", "property": "the optical frequencies, with the atoms that move in each", "method": {"name": "lattice dynamics at Γ, starting from the crystal as relaxed in revTPSS", "program": "VASP 6.6.1", "run_in": "revTPSS", "as_run": ["VASP calculated the vibrations at Γ from displacements in revTPSS, for the relaxed crystal."], "in_general": "The harmonic frequencies at the zone centre of the primitive cell are calculated in the ground state's own method and magnetic order, for a metal or an insulator. They leave out the longitudinal shift, anharmonicity and the rest of the zone, so they can't show that a crystal is stable. Against 15 or more crystals' measurements, r²SCAN's and HSE06's highest frequency was typically 2 or 3% off, more if soft. Our DFT code gives the force constants, or VASP the forces on displaced atoms, from which our own scripts take them. The scripts impose the crystal's symmetry and the acoustic sum rule, and find the modes."}, "notes": ["VASP calculated the vibrations at Γ from displacements in revTPSS, for the relaxed crystal."], "values": {"lowest_optical_vibration_at_Γ_in_cm⁻¹": 216, "highest_vibration_at_Γ_without_the_longitudinal_shift_in_cm⁻¹": 299}, "structure": {"cell": {"a": 5.419}, "sites": [["Cd", "4a", 0, 0, 0], ["F", "8c", 0.25, 0.25, 0.25]], "relaxed_in": "revTPSS", "starting_structure": "a measured one from the Crystallography Open Database"}, "notes_on_the_results": {"notes": ["Optical vibrations at Γ in cm⁻¹, each with the element that has the largest share of its kinetic energy: 216 (×3, 75% F), 299 (×3, 100% F). In a polar crystal these are the transverse frequencies.", "Each element's frequency in cm⁻¹, if one of its atoms moved in every primitive cell, all in step, with the other atoms held, as a root mean square over sites and directions: Cd 109 and F 249. That leaves out the forces between an atom and its own copies, the nearest 3.8 Å away, so an atom that moved alone could be far faster. The root mean square of all the frequencies at Γ, with the three acoustic ones as zero, is 213 cm⁻¹."]}, "run_times": {"this_calculation": ["VASP, revTPSS forces in one displaced cell for Γ phonons, 2 runs (3 atoms, 6×6×6 k-mesh): 18 to 32 s each on 16 vCPUs."]}}